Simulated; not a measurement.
{"formula": "NaAgPuSe3", "space_group": "Cmcm", "property": "orbital make-up of the electronic states", "method": {"name": "r²SCAN+rVV10, with Löwdin's projections of the states", "program": "our DFT code", "known_error": "In our tests on 61 crystals, our DFT code and VASP agreed within 0.05 eV on a centre and 1 point on a share nine times in ten, but another choice of orbitals often changes a share by 10 to 60% of itself, and typically moves a centre by 0.1 eV, or by 0.3 for an early metal's d and 0.7 for a metal's p."}, "notes": ["Our DFT code projects the states on free atoms' orbitals, made orthogonal by Löwdin's method, and our own script averages over energy, so counts and shares are approximate.", "A shell's centre is the mean energy of the middle 80% of its filled states, over all its element's atoms, and its marks are the means around their 10% and 90% points. Its count includes its share of the bonds, so a formally empty shell has one too.", "Energies are from the valence-band top, and states are counted down to −12 eV, or −17 for Pu 6d and Se 4p. A shell may have gaps between its marks, so its centre is a mean and needn't be a level. Weight in a distant band can pull a mark far out, and the centre too.", "In reality the 5f states of Pu are much changed by spin–orbit coupling and by correlation, which are left out, so their figures are only a rough guide.", "The shares of the highest filled and the lowest empty state are means over any states that are degenerate with them. Those within 0.3 eV can differ, since a flatter band nearby can outweigh that state.", "The rest of the states lies in shells that aren't named, such as most elements' outer s, or in no orbital, as between the atoms. Most metals' empty p shells aren't projected on, so their neighbours' counts and shares take in part of that weight.", "The d shell of Pu is wide enough to take in part of the neighbours' states, so its weight in the filled states can be too high.", "These states are calculated without spin–orbit coupling, which would split Se 4p.", "The remaining notes are on the crystal's structure and ground state.", "A partly filled 5f shell has several states in r²SCAN, and a calculation can end in one that is up to 0.1 eV per atom above the lowest, with another gap and another ranking of the magnetic orders.", "r²SCAN puts the filled 5f levels of plutonium too high and the empty ones too low, so the real gap may be much wider than r²SCAN's.", "r²SCAN+rVV10 can choose the wrong magnetic order, or give one to a crystal that really has none."], "caution": "The crystal's structure or ground state is in some doubt; see the notes after the results.", "structure": {"cell": {"a": 4.173, "b": 13.334, "c": 10.767}, "sites": [["Na", "4c", 0, 0.249, 0.25], ["Ag", "4c", 0, 0.5371, 0.25], ["Pu", "4a", 0, 0, 0], ["Se", "4c", 0, 0.9159, 0.25], ["Se", "8f", 0, 0.361, 0.5484]], "relaxed_in": "r²SCAN+rVV10", "starting_structure": "a calculated one from the Open Quantum Materials Database"}, "values": {"filled_shells": {"Ag 4d": {"electrons_per_atom": 9.7, "centre_eV": -4.15, "lower_mark_eV": -4.8, "upper_mark_eV": -1.9}, "Pu 6d": {"electrons_per_atom": 2.5, "centre_eV": null, "lower_mark_eV": null, "upper_mark_eV": -1.2}, "Pu 5f": {"electrons_per_atom": 5.1, "centre_eV": -1.44, "lower_mark_eV": -2.3, "upper_mark_eV": -0.5}, "Se 4p": {"electrons_per_atom": 4.6, "centre_eV": -2.24, "lower_mark_eV": -4.4, "upper_mark_eV": -0.7}}, "shares_within_0.3_eV_of_the_valence_band_top_percent": {"Pu 5f": 57, "Se 4p": 33, "Ag 4d": 5, "Pu 6d": 2, "the rest": 2}, "shares_within_0.3_eV_of_the_conduction_band_bottom_percent": {"Pu 5f": 85, "Se 4p": 11, "Pu 6d": 1, "Ag 4d": 1, "the rest": 2}, "shares_of_the_highest_filled_state_percent": {"Pu 5f": 77, "Se 4p": 18, "Ag 4d": 4, "the rest": 1}, "shares_of_the_lowest_empty_state_percent": {"Pu 5f": 98, "the rest": 1}}, "ground_state": {"method": "r²SCAN+rVV10", "program": "our DFT code", "energy_above_hull_meV_per_atom": 35, "magnetic_order": "antiferromagnetic"}, "notes_on_the_results": {"notes": ["Part of Pu 6d lies far down, among the s bands, which pull its lower mark down to −12.5 eV, and can pull its centre too, which comes out at −4.20 eV, so neither is given as a value.", "The remaining notes are on the crystal's structure and ground state.", "The ground state's moments on plutonium are the spins alone, without the orbital moments that spin–orbit coupling brings. The real moments on plutonium, and their order, may be quite different, or they may vanish.", "The ground state's band edges weren't searched for again with spin–orbit coupling, so its gap with that may be too wide."]}, "run_times": {"this_property": ["Our DFT code, r²SCAN+rVV10 single point with density of states (24 atoms, 63 k-points, 390-point k-mesh for the density of states, spin-polarised): 4.0 min on 16 vCPUs (Intel Xeon)."]}}